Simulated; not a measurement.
{"formula": "ZnScAlO4", "space_group": "Imma", "property": "refractive index and optical absorption", "method": {"name": "r²SCAN by independent particles, moved to HSE06's gap, without excitons, local fields, phonons or spin–orbit coupling", "program": "dft", "known_error": "In our tests on 54 crystals with direct gaps over 1.2 eV, it missed the refractive index measured below the gap by 3% on average, while Abbe numbers were about a quarter too high, and absorption near the edge was often only half the measured."}, "notes": ["The remaining notes are on the crystal's structure and ground state.", "The gap in r²SCAN is typically 20 to 30% too narrow, by our tests."], "structure": {"cell": {"a": 5.839, "b": 6.059, "c": 8.416}, "sites": [["Zn", "4e", 0, 0.25, 0.6237], ["Sc", "4a", 0, 0, 0], ["Al", "4c", 0.25, 0.25, 0.25], ["O", "8h", 0, 0.0345, 0.248], ["O", "8i", 0.2387, 0.25, 0.0226]], "relaxed_in": "r²SCAN", "starting_structure": "a calculated one from the Alexandria database"}, "values": {"refractive_index_at_long_wavelengths": 1.87, "electronic_permittivity": 3.5, "refractive_index_at_589_nm": 1.9, "refractive_index_at_589_nm_by_polarisation": {"along a": 1.87, "along b": 1.93, "along c": 1.89}, "birefringence_at_long_wavelengths": 0.05, "birefringence_at_589_nm": 0.054, "abbe_number": 46, "onset_of_direct_absorption_at_1_per_μm_eV": 5.25, "onset_above_band_gap_eV": 0.05, "onset_of_direct_absorption_at_10_per_μm_eV": 6.22, "direct_absorption_at_589_nm_per_μm": 0, "efficiency_of_an_ideal_solar_cell_0.5_μm_thick_by_direct_absorption_percent": 0.0}, "ground_state": {"method": "r²SCAN", "program": "dft", "energy_above_hull_meV_per_atom": 72, "magnetic_order": "none"}, "notes_on_the_results": {"notes": ["Every transition is moved up by 1.15 eV, which makes the least direct gap 5.20 eV, as in HSE06. That is also its band gap.", "The transition across r²SCAN's least direct gap, at Γ, is allowed: its Kane energy 2|p|²/m is 1.89 eV, as a mean over polarisations (5.7 along a, 0.00 along b and 0.00 along c). Another strong transition lies only 0.07 eV higher, and isn't counted.", "Some polarisation reaches 1 per μm at 5.21 eV, and at 5.30 eV all of them do, a spread of 0.09 eV. By axis, it is first reached at 5.21 eV along a, 5.30 eV along b and 5.25 eV along c.", "Up to 12 eV, the mean ε₂, smoothed by 0.1 eV, has peaks of 3.3 at 7.6 eV, 3.9 at 8.6 eV and 5.0 at 10.5 eV.", "The onsets share the error of HSE06's gap. In our tests on crystals other than halides to which it gave 4 to 6 eV, HSE06 missed 14 measured band gaps by 0.4 eV on average, nearly always too narrow, and 28 edges of absorption by as much, either way."]}, "run_times": {"this_property": ["HSE06 single point with band energies (14 atoms, 45 k-points, bands at 4 k-points): 9 s on 16 vCPUs (AMD EPYC).", "r²SCAN single point with independent-particle optics (14 atoms, 5×5×5 k-mesh, 96 bands, k·p interpolation between the k-points): 40 s on 4 vCPUs (AMD EPYC).", "r²SCAN single point with independent-particle optics (14 atoms, 5×5×5 k-mesh, 1 k-point for the optics, 33 empty bands): 10 s on 4 vCPUs (AMD EPYC).", "Together these used 5.7 vCPU-minutes."]}}